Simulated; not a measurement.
{"material": "amorphous SiO₂/largely crystalline HfO₂ with an oxide layer of 75% Na and 25% Li", "family": "dipole layers between amorphous silica and largely crystalline hafnia", "design": {"dopant": "Li", "codopant": "Na", "share": 75}, "added_cations_1e14_per_cm2": {"Li": 1.81, "Na": 5.44}, "method": "Learned potentials made this structure. NEP89 quenched the two films, and PET-MAD relaxed them, and then, with every mass set to 25 u, melted the middle of the stack at 5000 K, held it at 3200 K for 4.5 ps, cooled it to 1400 K in 9 ps and then to 100 K, and relaxed it. r²SCAN at 500 eV (PAW, Γ point, dipole correction) then relaxed it for up to 12 steps, towards 0.12 eV/Å. Atoms tagged 0 stayed where the potentials put them, and those tagged 2 moved as one body. The undoped stacks' and crystalline oxides' values were calculated beforehand in the DFT code, with the same PAW files. A threshold shift is the vacuum step of a blank, which is the same stack with a layer of HfO₂, less this stack's.", "check_against_measurements": "This method missed its check: for six elements, differences between mean shifts were 0.32 V off, where 0.25 was allowed and predicting no change gives 0.44. That supports a large change's direction, and not its size. The other quantities are unchecked. No measured shift was compared for Li. No measured shift was compared for Na.", "limits": "There is no silicon channel, gate metal or fixed charge, and the layer was put at the interface by hand. The potentials have no explicit long-range electrostatics. PET-MAD's energies favour large dipoles more than r²SCAN's do, so it probably exaggerates differences between layers. The slab's free faces can set its gap. The melt's height is fixed by an assumed volume for each oxide, which the added thickness mostly repeats.", "note": "This is one small glass. Its step scatters from glass to glass by 0.6 to 1.2 V, depending on the layer, so only the mean of many is a prediction. A state's shares are as the DFT code divides it among the atoms, and another division would give other shares.", "zero_of_the_shifts": "The blank only adds HfO₂ to HfO₂, which should shift nothing, yet its vacuum step lies 0.26 ± 0.05 V from that of the stack with no layer, for an unknown cause. So the zero of these shifts is unsure by about that much, and those from the blank were mostly more negative than the measured ones.", "threshold_shift_of_all_cells_V": {"mean": -1.454, "standard_error": 0.088, "cells": 125, "mean_from_the_stack_with_no_layer": -1.189}, "r2SCAN": {"vacuum_step_hafnia_less_silica_eV": 0.157, "slab_gap_eV": 4.109, "highest_filled_state_shares": {"O": 0.96, "Si": 0.0, "Hf": 0.04, "Li": 0.0, "Na": 0.0}, "lowest_empty_state_shares": {"O": 0.71, "Si": 0.2, "Hf": 0.01, "Li": 0.02, "Na": 0.06}, "threshold_shift_V": -2.156, "largest_force_left_eV_per_angstrom": 0.047, "dopants": {"Li": {"effective_coordination_number": 2.53, "oxygen_bond_angstrom": 1.923, "share_of_its_oxygens_on_Si": 0.33, "share_of_its_oxygens_on_Hf": 0.67}, "Na": {"effective_coordination_number": 4.37, "oxygen_bond_angstrom": 2.435, "share_of_its_oxygens_on_Si": 0.46, "share_of_its_oxygens_on_Hf": 0.61}}, "Si_O_Si_bridges": 45, "oxygens_on_one_Si": 6, "O_O_bonds": 0}, "HSE06_on_that_structure": {"vacuum_step_hafnia_less_silica_eV": 0.062, "slab_gap_eV": 5.133}, "structure_from_the_learned_potentials": {"cell_angstrom": [10.5, 10.5, 28.0], "elements": "O O O O Si O O Si O O O Si O O Si O O Si O O O O O O O O O O Si O Si O Si O O Si O Si O O O O Si O Si O O Si O O Si Si Si O O Si O O O O O Si Si O Si Si O Si Si Si O O O O O O O O O O O Hf Hf O Hf Hf O O O O O O O O O O O O O Hf O Hf O Hf O O O Hf O O O O Hf O O O O O Hf O Hf O Hf Hf Hf Hf Hf Hf Hf Hf O O O Hf Hf O O Hf O O O Hf O Hf Li Li O Na Na Na Na O O Na O Na", "tags": "101111010100111100110011010010011000100010010101010101110000000101001001112111112221212111222121222222121211122211112212112111112122122222221112111111111111", "positions_angstrom": [[1.283, 1.943, 9.955], [8.316, 8.392, 5.468], [4.99, 5.134, 12.594], [1.252, 0.304, 12.056], [1.296, 1.888, 11.622], [8.674, 4.672, 12.232], [6.318, 6.711, 5.29], [4.679, 5.35, 14.267], [1.421, 1.264, 5.544], [6.512, 0.466, 10.301], [6.534, 1.057, 5.968], [5.37, 5.598, 5.981], [4.125, 9.846, 10.256], [4.286, 5.244, 9.825], [8.679, 8.776, 11.481], [10.376, 2.57, 12.109], [9.181, 1.003, 5.61], [1.27, 0.757, 8.84], [8.118, 10.086, 12.208], [7.769, 2.224, 11.689], [0.269, 9.429, 5.744], [5.67, 9.144, 5.776], [8.141, 7.376, 12.185], [3.338, 7.52, 9.044], [2.613, 5.385, 7.584], [6.701, 5.615, 10.755], [7.86, 4.992, 8.146], [8.038, 2.604, 7.326], [5.137, 5.853, 11.156], [3.978, 0.631, 5.744], [2.709, 4.539, 6.2], [9.185, 6.146, 10.113], [3.656, 8.327, 10.435], [3.137, 3.019, 6.498], [5.168, 0.045, 8.042], [8.206, 8.943, 8.368], [1.124, 9.853, 9.621], [0.126, 0.5, 6.127], [1.202, 4.577, 5.608], [2.591, 0.856, 7.914], [2.546, 2.623, 12.213], [9.595, 8.329, 7.79], [6.825, 8.054, 6.051], [4.773, 7.434, 11.237], [2.78, 1.459, 6.413], [4.562, 2.043, 9.741], [8.992, 4.563, 5.806], [8.165, 5.968, 11.383], [10.44, 6.802, 5.816], [5.848, 0.707, 12.927], [10.389, 5.257, 6.289], [1.124, 9.44, 11.197], [3.793, 6.082, 8.425], [10.276, 8.676, 11.594], [9.195, 3.588, 9.914], [6.984, 0.74, 11.854], [3.939, 5.173, 5.312], [8.042, 10.459, 7.803], [7.034, 8.044, 7.68], [0.086, 0.824, 7.739], [4.993, 6.322, 7.382], [9.786, 8.22, 6.174], [7.77, 4.099, 6.796], [8.179, 8.797, 9.949], [9.235, 4.966, 9.015], [5.031, 0.544, 9.588], [6.305, 4.276, 6.138], [5.329, 0.082, 6.419], [9.031, 3.222, 11.527], [7.97, 1.132, 6.691], [10.423, 5.112, 7.923], [2.347, 8.4, 11.401], [5.207, 4.012, 15.062], [3.735, 0.192, 18.955], [5.694, 7.081, 22.656], [1.245, 6.199, 17.78], [6.264, 5.624, 17.436], [9.143, 3.527, 19.122], [6.576, 0.16, 18.771], [0.976, 1.508, 17.629], [8.456, 1.83, 20.894], [1.736, 8.827, 22.282], [4.323, 0.078, 21.183], [1.444, 3.684, 18.737], [9.57, 3.58, 21.183], [7.904, 5.217, 18.593], [5.735, 5.324, 20.7], [0.887, 4.061, 15.786], [0.571, 0.05, 15.239], [5.353, 6.683, 14.927], [8.136, 7.076, 22.709], [2.884, 0.078, 22.707], [3.208, 5.328, 20.895], [3.998, 3.592, 19.081], [0.443, 7.08, 22.654], [3.611, 5.093, 17.001], [5.694, 3.577, 22.658], [0.486, 8.826, 20.698], [2.884, 3.577, 22.71], [1.736, 5.327, 22.282], [8.135, 0.077, 22.707], [6.988, 8.826, 22.284], [8.724, 9.038, 16.908], [1.737, 1.825, 22.283], [3.988, 6.944, 18.994], [0.485, 5.328, 20.696], [3.093, 7.52, 16.287], [1.89, 9.069, 15.692], [8.629, 7.134, 19.026], [3.207, 1.829, 20.894], [8.458, 8.827, 20.894], [8.456, 5.329, 20.892], [1.844, 5.861, 15.763], [9.132, 0.047, 19.008], [3.072, 5.429, 14.261], [5.907, 8.71, 17.373], [8.135, 3.579, 22.71], [5.734, 1.82, 20.701], [4.894, 7.024, 17.0], [0.484, 1.819, 20.698], [5.179, 3.597, 17.131], [9.008, 1.926, 16.99], [6.987, 1.826, 22.285], [7.716, 8.99, 18.599], [4.936, 0.228, 17.316], [2.674, 5.32, 18.787], [2.597, 1.976, 18.7], [10.396, 3.477, 17.403], [4.322, 3.579, 21.187], [7.679, 1.826, 18.539], [2.884, 7.077, 22.708], [5.735, 8.825, 20.7], [0.79, 7.425, 15.086], [9.573, 0.078, 21.181], [6.987, 5.327, 22.285], [3.207, 8.828, 20.893], [0.444, 3.58, 22.652], [4.322, 7.08, 21.184], [5.694, 0.079, 22.656], [0.443, 0.078, 22.654], [3.726, 2.06, 17.06], [10.102, 0.104, 16.994], [9.113, 5.092, 17.076], [9.573, 7.078, 21.181], [3.339, 3.095, 10.49], [10.352, 7.457, 17.808], [3.766, 10.033, 15.799], [1.518, 2.149, 14.714], [5.284, 9.298, 14.067], [6.577, 3.091, 9.609], [2.378, 8.665, 18.927], [6.216, 1.766, 16.904], [0.982, 9.155, 17.422], [8.966, 7.018, 15.343], [6.67, 3.534, 18.607], [4.589, 2.458, 13.359]]}, "structure_after_r2SCAN": {"cell_angstrom": [10.5, 10.5, 28.0], "elements": "O O O O Si O O Si O O O Si O O Si O O Si O O O O O O O O O O Si O Si O Si O O Si O Si O O O O Si O Si O O Si O O Si Si Si O O Si O O O O O Si Si O Si Si O Si Si Si O O O O O O O O O O O Hf Hf O Hf Hf O O O O O O O O O O O O O Hf O Hf O Hf O O O Hf O O O O Hf O O O O O Hf O Hf O Hf Hf Hf Hf Hf Hf Hf Hf O O O Hf Hf O O Hf O O O Hf O Hf Li Li O Na Na Na Na O O Na O Na", "tags": "101111010100111100110011010010011000100010010101010101110000000101001001112111112221212111222121222222121211122211112212112111112122122222221112111111111111", "positions_angstrom": [[1.271, 1.887, 9.99], [8.316, 8.392, 5.468], [4.546, 5.38, 12.359], [1.261, 0.216, 12.059], [1.3, 1.829, 11.655], [8.691, 4.654, 12.218], [6.318, 6.711, 5.29], [3.903, 5.843, 13.836], [1.421, 1.264, 5.544], [6.452, 0.457, 10.319], [6.534, 1.057, 5.968], [5.37, 5.598, 5.981], [3.997, 9.955, 10.192], [4.33, 5.272, 9.744], [8.642, 8.783, 11.473], [10.391, 2.556, 12.087], [9.181, 1.003, 5.61], [1.27, 0.757, 8.84], [8.056, 10.077, 12.205], [7.785, 2.209, 11.635], [0.269, 9.429, 5.744], [5.67, 9.144, 5.776], [8.114, 7.375, 12.182], [3.302, 7.546, 8.959], [2.613, 5.385, 7.584], [6.679, 5.582, 10.839], [7.86, 4.992, 8.146], [8.038, 2.604, 7.326], [5.116, 5.991, 11.022], [3.978, 0.631, 5.744], [2.709, 4.539, 6.2], [9.152, 6.15, 10.105], [3.643, 8.398, 10.314], [3.137, 3.019, 6.498], [5.168, 0.045, 8.042], [8.206, 8.943, 8.368], [1.124, 9.827, 9.568], [0.126, 0.5, 6.127], [1.202, 4.577, 5.608], [2.591, 0.856, 7.914], [2.54, 2.568, 12.264], [9.595, 8.329, 7.79], [6.825, 8.054, 6.051], [4.907, 7.597, 10.97], [2.78, 1.459, 6.413], [4.571, 2.113, 9.694], [8.992, 4.563, 5.806], [8.167, 5.954, 11.399], [10.44, 6.802, 5.816], [5.8, 0.832, 12.919], [10.389, 5.257, 6.289], [1.117, 9.386, 11.129], [3.793, 6.082, 8.425], [10.238, 8.668, 11.474], [9.208, 3.587, 9.901], [6.948, 0.764, 11.862], [3.939, 5.173, 5.312], [8.042, 10.459, 7.803], [7.034, 8.044, 7.68], [0.086, 0.824, 7.739], [4.993, 6.322, 7.382], [9.786, 8.22, 6.174], [7.77, 4.099, 6.796], [8.129, 8.799, 9.942], [9.235, 4.966, 9.015], [5.001, 0.599, 9.57], [6.305, 4.276, 6.138], [5.329, 0.082, 6.419], [9.048, 3.207, 11.517], [7.97, 1.132, 6.691], [10.423, 5.112, 7.923], [2.36, 8.365, 11.324], [4.349, 4.555, 14.712], [2.704, 0.87, 18.305], [4.642, 7.775, 21.98], [0.274, 6.97, 17.033], [5.254, 6.286, 16.948], [8.212, 4.205, 18.42], [5.622, 0.821, 18.134], [-0.004, 2.203, 16.909], [7.405, 2.523, 20.218], [0.685, 9.52, 21.606], [3.271, 0.772, 20.507], [0.426, 4.388, 18.004], [8.519, 4.273, 20.507], [6.965, 5.888, 17.937], [4.683, 6.018, 20.024], [-0.007, 4.794, 15.117], [-0.334, 0.782, 14.515], [4.534, 7.223, 14.425], [7.084, 7.769, 22.032], [1.832, 0.771, 22.031], [2.156, 6.022, 20.218], [2.942, 4.295, 18.447], [-0.608, 7.773, 21.978], [2.628, 5.811, 16.389], [4.642, 4.271, 21.982], [-0.565, 9.519, 20.021], [1.833, 4.271, 22.034], [0.684, 6.021, 21.606], [7.084, 0.77, 22.03], [5.937, 9.52, 21.607], [7.806, 9.694, 16.215], [0.685, 2.519, 21.606], [2.935, 7.666, 18.331], [-0.567, 6.022, 20.02], [2.234, 8.258, 15.528], [0.993, 9.799, 14.918], [7.694, 7.817, 18.344], [2.156, 2.522, 20.218], [7.407, 9.52, 20.217], [7.404, 6.022, 20.216], [0.994, 6.568, 15.043], [8.166, 0.742, 18.303], [2.312, 5.982, 13.629], [4.955, 9.392, 16.692], [7.084, 4.272, 22.034], [4.683, 2.513, 20.024], [3.912, 7.69, 16.454], [-0.568, 2.512, 20.022], [4.206, 4.283, 16.709], [8.025, 2.593, 16.261], [5.936, 2.519, 21.608], [6.785, 9.671, 17.9], [3.963, 0.901, 16.731], [1.593, 6.038, 18.123], [1.552, 2.664, 18.056], [9.394, 4.16, 16.647], [3.27, 4.272, 20.51], [6.752, 2.476, 17.869], [1.833, 7.771, 22.032], [4.684, 9.519, 20.024], [-0.041, 8.123, 14.305], [8.521, 0.772, 20.505], [5.936, 6.021, 21.608], [2.156, 9.521, 20.217], [-0.608, 4.273, 21.976], [3.271, 7.773, 20.507], [4.643, 0.772, 21.98], [-0.608, 0.771, 21.978], [2.728, 2.749, 16.453], [9.159, 0.792, 16.214], [8.072, 5.733, 16.341], [8.521, 7.772, 20.505], [3.49, 3.124, 10.732], [9.438, 8.286, 17.135], [2.864, 10.802, 15.136], [1.23, 2.853, 14.567], [4.577, 9.58, 13.819], [6.584, 3.13, 9.651], [1.365, 9.396, 18.239], [5.226, 2.45, 16.308], [0.069, 9.876, 16.651], [8.106, 7.589, 14.766], [5.743, 4.182, 18.078], [4.472, 2.473, 13.714]]}, "run_times": ["melt and quench of 2 cells with the learned potential PET-MAD, 64 runs (156 atoms): 2,071 to 7,393 s each on 4 vCPUs (AMD EPYC, Intel Xeon).", "r²SCAN relaxation, 126 runs (156 atoms): 105 to 1,042 s each on 16 vCPUs (AMD EPYC, Intel Xeon).", "HSE06 single point, 4 runs (156 atoms): 309 to 415 s each on 16 vCPUs (AMD EPYC)."]}